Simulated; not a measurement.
{"formula": "Al2Si2O5(OH)4", "space_group": "Cc", "property": "electric field gradients and quadrupole couplings", "method": {"name": "r²SCAN+rVV10", "program": "dft", "known_error": "In our tests on 74 crystals, 83 quadrupole couplings of various elements lay typically 10% from the measured ones, and within 25% four times in five, though small ones can be far off."}, "notes": ["The gradients are for atoms at rest. Vzz is the tensor's principal value of largest size. A coupling is the size of eQVzz/h, for the isotope's tabulated quadrupole moment Q (Stone, IAEA, INDC(NDS)-0833, 2021). A site's number counts its element's sites in the structure's order.", "Our tests had no ²H. Where water or a CH₃, NH₃ or NH₄ group turns, a measured coupling is an average, and can be far smaller.", "The remaining notes are on the crystal's structure and ground state.", "The gap in r²SCAN+rVV10 is typically 20 to 30% too narrow, by our tests."], "caution": "Some of these results are doubtful; see the notes after them.", "values": {"sites": {"Al1": {"Vzz_1e21_V_per_m2": -0.9, "asymmetry": 0.89, "Vzz_axis": "towards a neighbouring O", "isotope": "27Al", "quadrupole_coupling_size_MHz": 3.19, "highest_NQR_line_MHz": 0.86}, "Al2": {"Vzz_1e21_V_per_m2": 0.95, "asymmetry": 0.99, "isotope": "27Al", "quadrupole_coupling_size_MHz": 3.35, "highest_NQR_line_MHz": 0.889}, "H1": {"Vzz_1e21_V_per_m2": 4.2, "asymmetry": 0.05, "isotope": "2H", "quadrupole_coupling_size_MHz": 0.291, "highest_NQR_line_MHz": 0.222}, "H2": {"Vzz_1e21_V_per_m2": 4.21, "asymmetry": 0.06, "isotope": "2H", "quadrupole_coupling_size_MHz": 0.291, "highest_NQR_line_MHz": 0.222}, "H3": {"Vzz_1e21_V_per_m2": 4.54, "asymmetry": 0.06, "isotope": "2H", "quadrupole_coupling_size_MHz": 0.314, "highest_NQR_line_MHz": 0.24}, "H4": {"Vzz_1e21_V_per_m2": 4.28, "asymmetry": 0.04, "isotope": "2H", "quadrupole_coupling_size_MHz": 0.296, "highest_NQR_line_MHz": 0.225}, "Si1": {"Vzz_1e21_V_per_m2": -1.53, "asymmetry": 0.47}, "Si2": {"Vzz_1e21_V_per_m2": -1.35, "asymmetry": 0.42}, "O1": {"Vzz_1e21_V_per_m2": 12.1, "asymmetry": 0.63, "isotope": "17O", "quadrupole_coupling_size_MHz": 7.51, "highest_NQR_line_MHz": 2.11}, "O2": {"Vzz_1e21_V_per_m2": 8.23, "asymmetry": 0.34, "isotope": "17O", "quadrupole_coupling_size_MHz": 5.1, "highest_NQR_line_MHz": 1.5}, "O3": {"Vzz_1e21_V_per_m2": 7.47, "asymmetry": 0.66, "isotope": "17O", "quadrupole_coupling_size_MHz": 4.63, "highest_NQR_line_MHz": 1.29}, "O4": {"Vzz_1e21_V_per_m2": 13.0, "asymmetry": 0.57, "isotope": "17O", "quadrupole_coupling_size_MHz": 8.03, "highest_NQR_line_MHz": 2.28}, "O5": {"Vzz_1e21_V_per_m2": 12.1, "asymmetry": 0.61, "isotope": "17O", "quadrupole_coupling_size_MHz": 7.51, "highest_NQR_line_MHz": 2.12}, "O6": {"Vzz_1e21_V_per_m2": 12.4, "asymmetry": 0.44, "isotope": "17O", "quadrupole_coupling_size_MHz": 7.68, "highest_NQR_line_MHz": 2.23}, "O7": {"Vzz_1e21_V_per_m2": -5.28, "asymmetry": 0.98, "isotope": "17O", "quadrupole_coupling_size_MHz": 3.27, "highest_NQR_line_MHz": 0.867}, "O8": {"Vzz_1e21_V_per_m2": -5.35, "asymmetry": 0.99, "isotope": "17O", "quadrupole_coupling_size_MHz": 3.31, "highest_NQR_line_MHz": 0.877}, "O9": {"Vzz_1e21_V_per_m2": 7.54, "asymmetry": 0.65, "isotope": "17O", "quadrupole_coupling_size_MHz": 4.67, "highest_NQR_line_MHz": 1.31}}}, "structure": {"cell": {"a": 5.14, "b": 8.928, "c": 14.252, "beta": 96.56}, "sites": [["Al", "4a", 0, 0.0846, 0], ["Al", "4a", 0.0053, 0.2503, 0.499], ["H", "4a", 0.1226, 0.2459, 0.8694], ["H", "4a", 0.1421, 0.0803, 0.3716], ["H", "4a", 0.1085, 0.4427, 0.3748], ["H", "4a", 0.4311, 0.1784, 0.574], ["Si", "4a", 0.4069, 0.1009, 0.1923], ["Si", "4a", 0.4194, 0.4296, 0.1932], ["O", "4a", 0.099, 0.0817, 0.4356], ["O", "4a", 0.1523, 0.4939, 0.2282], ["O", "4a", 0.1602, 0.0327, 0.2406], ["O", "4a", 0.173, 0.3913, 0.4317], ["O", "4a", 0.1742, 0.2262, 0.9353], ["O", "4a", 0.3374, 0.2719, 0.5755], ["O", "4a", 0.3422, 0.1108, 0.0799], ["O", "4a", 0.4114, 0.4209, 0.0805], ["O", "4a", 0.4651, 0.2642, 0.2402]], "relaxed_in": "r²SCAN+rVV10", "starting_structure": "a measured one from the Crystallography Open Database"}, "ground_state": {"method": "r²SCAN+rVV10", "program": "dft", "energy_above_hull_meV_per_atom": 10, "magnetic_order": "none"}, "notes_on_the_results": {"notes": ["By Löwdin's projections, Al1's p orbital along the axis of Vzz holds 0.40 electrons, and the two across it 0.40 each on average; Al2's p orbital along the axis of Vzz holds 0.39 electrons, and the two across it 0.40 each on average. These counts move charge from anions to cations, so they compare only between sites with like neighbours, and to about 0.03 electron. In our tests an imbalance of under 0.2 electron followed the gradient poorly.", "Where the asymmetry is near 1, Vzz's sign and axis say little."]}, "run_times": {"this_property": ["r²SCAN+rVV10 single point with electric field gradients (34 atoms, 120 k-points): 23 s on 16 vCPUs (AMD EPYC).", "r²SCAN+rVV10 single point (34 atoms, 120 k-points): 28 s on 16 vCPUs (AMD EPYC).", "Together these used 14 vCPU-minutes."]}}